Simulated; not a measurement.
{"film": "amorphous InGaZnO₄", "defect": "one added F", "series": "Added F atoms in amorphous InGaZnO₄, from site to site", "method": "Plane-wave PAW DFT in our DFT code, at the one k-point (¼, ¼, ¼) and at the film's own fixed lattice. r²SCAN found the structures, with the middle of a smooth cutoff at 330 eV in the searches and then at 540 eV. HSE06, DD-PBE0 and HISS are single points at those structures, at 510 eV. DD-PBE0 has 1/ε∞ = 0.276 of exact exchange, by the film's calculated ε∞, and HISS is a double range-separated hybrid. An even number of electrons was relaxed without spin, and then tested for a lower magnetic state in r²SCAN, but not in the hybrids. \"HSE06, relaxed\" is no single point, but has each structure converged again in HSE06. At each charge DFT relaxed starting structures about the site. Where a first round of those gave a form of the wanted sort, with an even number of electrons, a learned potential proposed more. The lowest form of that sort was taken, which needn't be the lowest in the cell. Where hops were searched, it then settled, step by step, into any lower minimum that it reaches with its charge kept, either over less than 0.2 eV or, if that minimum is no hop away, by a way no higher than its lowest hop. The film wasn't annealed about it. Only the ion F⁻ was searched, between the film's atoms or in the place of an O that it pushes out. The first starts lay within about 3.5 Å of the chosen O, and were followed wherever they relaxed to. A formation energy has the Fermi level at the same method's conduction edge, counts F from ½F₂ at rest, and has Kumagai and Oba's correction for a charge's images. The edges are from a 2×2×2 mesh through Γ. Electrons that spread over more than a quarter of the atoms are the band's, and give no value. Atoms' charges and spins, lengths and harmonic wavenumbers are r²SCAN's, the last with all but the defect's own atoms held. A free energy adds the ideal gases, those atoms' modes and an O₂'s spin states, less the chosen O's three modes for each O of the film that those atoms include or replace, and no other change in the film's vibrations or edges. To see whether the glass itself had relaxed, each of r²SCAN's forms was undone and relaxed, which can miss a gain. A form one hop away wasn't, and may include one. It's the end of a hop that was recorded, and others may end lower. In, Ga and Zn count as bonded to O, F or N within 2.65, 2.35 and 2.5 Å, and to Cl within 0.35 more. Two anions are bonded within 2.1 Å, or 2.3 with Cl. A metal's count of O leaves out an added O₂. Its bond to O is broken or made if it passes that length by 0.15 Å on both sides. Coordinates are in Å from the middle of the defect's anions, or from the O that has most of a lone hole, as are a form's distances to the chosen site and to other forms. The film's change leaves out any atom that is added or taken out, with its bonds.", "film's_making": "The film is modelled by 8 cubic, periodic and stoichiometric cells of 168 atoms, with no surface and no hydrogen of their own. A learned potential cooled each from a melt, at 10 K/ps from 1,900 to 700 K, at no pressure. r²SCAN relaxed the cells to zero pressure, though a cube keeps a shear stress of about 1 GPa, and aged them: it put a vacancy (neutral, and +2) or a proton at each O, or a hydride beside each metal atom, relaxed, undid that and relaxed again, and kept any form that was over 0.04 eV lower with no O–O or metal–metal bond. A wider search can still find lower ones. A sputtered or ALD film isn't made so, and its structure may differ.", "known_errors": "At 30 sites of ten such defects in three compositions, r²SCAN's search was repeated with up to twice the starts and other random shakes. Of their 55 forms, 51 kept their energy within 0.05 eV. The other four differed by 0.3 to 0.5 eV (20 to 35% of r²SCAN's mean gap), two each way, so a search can miss a lower form. In cells four times as large, relaxed again in r²SCAN at the lower cutoff and with no new search, 55 formation energies moved by 0.13 eV, and 39 levels by 0.12 (root mean squares; both about 9% of that gap). Those of charged added O, of two holes and of two trapped electrons moved by up to 0.5. At the same structures, 16 r²SCAN levels differed in VASP by 0.04 eV, and 47 formation energies by 0.08 (root mean squares; 3 and 6% of that gap).", "lab_check": "No energy or level of this defect in an amorphous film was compared with a measurement, so those and their trends with composition are unchecked. In crystals, the enthalpies of making ZnF₂ and GaF₃ from their metals' oxides and F₂, with O₂ given off, were compared with measured ones, at 298 K and with r²SCAN's harmonic modes. HSE06's were 2.5% off (0.05 eV for each F; a root mean square), within our bar of 0.2 eV, r²SCAN's and DD-PBE0's 3%, and HISS's 6%. HSE06's gap of amorphous InGaZnO₄ is 21% under measured ones, and DD-PBE0's and HISS's are 8 to 9% over.", "cell": {"atoms": "In24 Ga24 Zn24 O96", "side_Å": 12.93, "film's_density_g/cm³": 5.84}, "site": "cell 1, site 97, an O that was chosen at random, apart from its cell's others", "cell's_gap_eV": {"r²SCAN": 1.29, "HSE06": 2.4, "DD-PBE0": 3.35, "HISS": 3.29, "HSE06, relaxed": 2.44}, "calculated_static_permittivity_in_the_correction": 13.1, "charges": [{"charge": "−1", "starting_structures": "45", "it_is": "a fluoride ion", "its_anions": [{"atom": "F", "its_metals_(and_how_many_O_each_has)": "Zn at 1.98 Å (4 O), In at 2.23 Å (4 O), Zn at 2.36 Å (4 O), Zn at 2.39 Å (4 O)", "Bader_charge_e": -0.8}], "from_the_chosen_site_Å": 5.75, "film's_change": {"furthest_move": "O by 0.59 Å", "move_over_0.5_Å": "1 O and 1 Zn", "bonds_broken": "1 In–O and 2 Zn–O", "bonds_made": "1 Ga–O and 2 Zn–O"}, "atoms_within_3.5_Å_xyz": "F 0.00 0.00 0.00; Zn -1.65 0.41 -1.02; In 1.23 0.34 -1.83; Zn 1.33 1.54 1.20; Zn 1.63 -1.49 0.91; O 1.80 1.90 -0.61; O 2.30 -1.09 -0.85; O -0.39 1.91 1.90; O -2.26 -1.43 -0.53; Ga -1.62 -1.97 1.17; O 1.79 -0.05 2.19; O -0.56 -0.24 -2.81; O 0.08 -2.73 0.93; O -1.21 2.23 -1.89; O -1.66 -0.87 2.66; O -3.08 1.41 -0.10", "its_own_atoms'_wavenumbers_cm⁻¹": [374, 297, 237], "formation_energy_eV": {"r²SCAN": -3.34, "HSE06": -3.35, "DD-PBE0": -3.8, "HISS": -4.0, "HSE06, relaxed": -3.39}, "of_which_the_images'_correction_in_r²SCAN_eV": 0.07, "to_add_for_a_free_energy_eV": {"against": "1 bar of F₂", "100 °C": 0.33}}], "notes": ["At charge −1, the film doesn't go back once the defect is undone, but in r²SCAN stays 0.10 eV over where it began."], "note_on_the_runs": "A run of rough relaxations has up to four, with the time of all and the steps of the longest.", "run_times": ["rough r²SCAN relaxations of a search, in our DFT code, 14 runs (168 to 169 atoms): 51 to 1,475 s each on 4 vCPUs (AMD EPYC, Intel Xeon).", "relaxations with a learned potential, and not DFT (169 atoms): 8 s on one shared H100.", "r²SCAN relaxation and single point, in our DFT code, 3 runs (168 to 169 atoms): 214 to 540 s each on 8 vCPUs (AMD EPYC, Intel Xeon).", "single points in HSE06, DD-PBE0, HISS, with the search for lower states, in our DFT code (169 atoms): 52 s on one H100.", "HSE06 relaxation and single point, in our DFT code (169 atoms): 34 s on one H100.", "r²SCAN force constants by finite differences, in our DFT code, 2 runs (168 to 169 atoms): 237 to 242 s each on 8 vCPUs (AMD EPYC, Intel Xeon).", "the molecule F₂ in each method, with its modes, in our DFT code (2 atoms): 120 s on 8 vCPUs (AMD EPYC).", "single points in HSE06, DD-PBE0, HISS, with the search for lower states, in our DFT code (168 atoms): 60 s on one H200.", "HSE06 relaxation and single point, in our DFT code (168 atoms): 20 s on one H200.", "single points in r²SCAN, HSE06, DD-PBE0, HISS, with the search for lower states, in our DFT code (168 atoms): 117 s on one H200.", "single points in HSE06, with the search for lower states, in our DFT code (168 atoms): 53 s on one H200."]}